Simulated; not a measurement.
{"material": "I4/mcm Ta₂Ni(101) on Pnma Co₂Si(001)", "family": "joints between two conductors", "design": {"substrate": "Co2Si", "film": "Ta2Ni", "fit": 1}, "method": "One abrupt interface between two stoichiometric slabs in vacuum, at 0 K, with the film strained to the substrate. Indices are on the axes of each space group's standard setting. Each crystal was relaxed beforehand in r²SCAN+rVV10 in VASP. The learned potential PET-MAD ranked its faces and endings, and with D3 chose the arrangement, and but for magnetic metals and some other magnets set the film's thinning and inner displacements and each slab's far face, which DFT holds as they are. r²SCAN+rVV10 in our DFT code (PAW, 480 eV, dipole correction) relaxed up to 6 Å on each side of the interface, and the same atoms of each slab alone, for up to three pairs of endings. The values are those of the pair with the highest work of separation less the cost of its two cuts, which is the potential's less what the bare slabs gain in DFT.", "check_against_measurements": {"summary": "The works were compared with published values for 30 pairs. The 6 pairs of solid elements, whose values rest on estimated surface energies, were 0.27 J/m² off (root mean square), but the 24 of a metal on a carbide, nitride or boride, mostly measured as liquid drops and then raised by 28% (the median by which the solid metals' calculated surface energies exceed their liquids' measured surface tensions), were 1.3 J/m² too high on average, and their differences hardly beat predicting none (1.15 against 1.26 J/m²). The work functions of 41 faces, nearly all of elements, were 0.31 eV off, and 0.11 eV too low on average. Works between other compounds, and the distance, are unchecked. About a fifth of the library was added after this comparison: most of its magnets, ordered alloys and semimetals, every crystal of over 24 atoms, and those with Pr, Nd or a noble gas.", "properties": {"work of separation": {"bar": "missed, with an error in a change of 1.18 J/m², against a bar of 0.45 and 1.44 for predicting no change", "least_change_taken_as_resolved": "1.45 J/m²"}, "contact potential": {"bar": "missed, with an error in a change of 0.41 eV, against a bar of 0.30 and 0.82 for predicting no change", "least_change_taken_as_resolved": "0.45 eV"}}}, "warnings": ["Co₂Si is taken to have no magnetic order, and so has no spin here, whether or not r²SCAN would give it a moment.", "Nothing tests how far the two crystals would react in time, or whether this interface could be grown. Other faces, endings or oxygen contents can give very different values."], "caution": "Some of these results are doubtful; see the notes after them.", "substrate": {"formula": "Co2Si", "space_group": "Pnma", "lattice_lengths_A": [4.798, 3.659, 6.982], "face": "(001)", "cells_in_the_ending": 1, "outer_planes_before_relaxing": "CoSi, Co at 1.1 Å, Co at 1.5 Å, CoSi at 2.4 Å", "on_the_relaxed_bare_face": "each element's outermost atom lies at a depth of 0.0 Å for Co and 0.2 Å for Si", "bare_work_function_eV": 4.78}, "film": {"formula": "Ta2Ni", "space_group": "I4/mcm", "lattice_lengths_A": [6.167, 6.167, 4.831], "face": "(101)", "cells_in_the_ending": 1, "outer_planes_before_relaxing": "Ta, Ni at 0.3 Å, Ta at 0.7 Å, Ta at 1.9 Å", "on_the_relaxed_bare_face": "each element's outermost atom lies at a depth of 0.0 Å for Ta and 0.1 Å for Ni", "note": "The lattice lengths are the unstrained crystal's, and the bare levels the strained film's.", "bare_work_function_eV": 4.48}, "fit": "3 cells of Ta₂Ni(101) on 4 of Co₂Si(001), with [010] along [1-10], in 70.2 Å² and 159 atoms; the film is strained by −0.6% and −2.5% in the plane and +1.4% along its normal", "values": {"work_of_separation_J_per_m2": 5.46, "shortest_distance_across_A": 2.22, "contact_potential_eV": -0.3}, "standard_errors": {}, "definitions": {"work_of_separation_J_per_m2": "The energy to part the interface into two relaxed slabs, with the film still strained.", "shortest_distance_across_A": "The shortest distance between an atom of the substrate and one of the film.", "contact_potential_eV": "The film's work function less the substrate's, on the bare faces that join."}, "search": ["the learned potential PET-MAD, with D3's dispersion, relaxed 48 placings of 3 pairs of endings, and has a work of separation of 5.82 J/m² for this one", "Co₂Si ends, before relaxing and in one cell of its face, in CoSi, Co at 1.1 Å, Co at 1.5 Å, CoSi at 2.4 Å", "Ta₂Ni ends, before relaxing and in one cell of its face, in Ta, Ni at 0.3 Å, Ta at 0.7 Å, Ta at 1.9 Å"], "other_endings": ["in the same DFT with Ta₂Ni ending in Ta, Ta at 1.2 Å, Ni at 1.6 Å, Ta at 1.9 Å, which ranks 0.39 J/m² behind: contact potential −1.37 eV and work of separation 5.38 J/m², with a bare work function of 3.41 eV for Ta₂Ni and Ni–Co nearest across (its joined cell's furthest atom, of Si, moved 3.44 Å; less sure, for a rearranged joined cell)", "in the same DFT with Ta₂Ni ending in Ni, Ta at 0.3 Å, Ta at 1.6 Å, Ni at 1.9 Å, which ranks 0.80 J/m² behind: contact potential −0.78 eV and work of separation 4.96 J/m², with a bare work function of 4.00 eV for Ta₂Ni and Ni–Si nearest across (its joined cell's furthest atom, of Co, moved 2.91 Å; less sure, for a rearranged joined cell and the start of a reaction or of mixing)"], "bonding": "shortest distance across 2.22 Å (Ni–Si, the film's atom first); contacts within 1.17 times their covalent radii and 0.7 Å of both atoms' shortest: Ni–Si 5.7 per nm² at 2.22–2.69 Å, Ta–Co 32.8 per nm² at 2.34–3.07 Å, Ni–Co 11.4 per nm² at 2.44–2.85 Å, Ta–Si 8.5 per nm² at 2.61–2.93 Å", "structure": {"cell_A": [[3.659, 4.798, 0.0], [-10.978, 4.798, 0.0], [0.0, 0.0, 40.32]], "symbols": "Co Si Co Co Si Co Co Si Co Co Si Co Co Si Co Co Si Co Co Si Co Co Si Co Co Si Co Co Si Co Co Si Co Co Si Co Co Si Co Co Si Co Co Si Co Co Si Co Co Si Co Co Si Co Co Si Co Co Si Co Co Si Co Co Si Co Co Si Co Co Si Co Co Si Co Co Si Co Co Si Co Co Si Co Co Si Co Co Si Co Co Si Co Co Si Co Ta Ni Ta Ta Ni Ta Ta Ni Ta Ta Ni Ta Ta Ni Ta Ta Ni Ta Ta Ni Ta Ta Ni Ta Ta Ni Ta Ta Ni Ta Ta Ni Ta Ta Ni Ta Ta Ni Ta Ta Ni Ta Ta Ni Ta Ta Ni Ta Ta Ni Ta Ta Ni Ta Ta Ni Ta Ta Ni Ta Ta Ni Ta", "substrate_atoms": 96, "positions_from_the_learned_potential_A": [[-6.4, 6.2, 7.17], [-6.41, 8.53, 7.32], [-4.58, 4.98, 8.09], [-4.58, 7.41, 8.44], [-6.41, 6.3, 9.36], [-6.4, 8.77, 9.62], [-4.58, 5.61, 10.46], [-4.57, 8.12, 10.74], [-6.4, 7.02, 11.56], [-10.06, 4.62, 11.99], [-4.57, 5.75, 12.76], [-4.57, 8.02, 13.04], [-6.4, 6.37, 13.95], [-6.4, 8.64, 14.23], [-4.59, 4.98, 15.01], [-4.58, 7.38, 15.46], [-6.42, 6.24, 16.24], [-6.36, 8.75, 16.56], [-4.59, 5.66, 17.39], [-4.63, 8.14, 17.89], [-6.5, 6.98, 18.57], [-10.3, 4.65, 19.17], [-4.66, 5.81, 19.59], [-5.29, 7.8, 20.41], [-2.75, 6.2, 7.17], [-6.41, 3.73, 7.32], [-0.92, 4.98, 8.09], [-4.58, 2.61, 8.44], [-2.75, 6.3, 9.36], [-6.4, 3.97, 9.62], [-0.92, 5.61, 10.46], [-4.57, 3.32, 10.74], [-2.74, 7.02, 11.56], [-6.4, 4.62, 11.99], [-0.91, 5.75, 12.76], [-4.57, 3.22, 13.04], [-2.74, 6.37, 13.95], [-6.4, 3.84, 14.23], [-0.92, 4.99, 15.02], [-4.59, 2.59, 15.48], [-2.74, 6.28, 16.27], [-6.44, 3.94, 16.57], [-0.93, 5.6, 17.46], [-4.6, 3.39, 17.77], [-2.77, 7.0, 18.61], [-6.49, 4.57, 18.97], [-0.49, 5.98, 19.6], [-4.56, 3.24, 20.09], [0.91, 1.4, 7.17], [0.91, 3.73, 7.32], [-8.24, 4.98, 8.09], [-8.24, 7.41, 8.44], [0.91, 1.5, 9.36], [0.91, 3.97, 9.62], [-8.24, 5.61, 10.46], [-8.23, 8.12, 10.74], [0.92, 2.22, 11.56], [0.91, 4.62, 11.99], [-8.23, 5.75, 12.76], [-8.23, 8.02, 13.04], [0.91, 1.57, 13.95], [0.91, 3.84, 14.23], [-8.23, 4.97, 15.0], [-8.22, 7.39, 15.44], [0.94, 1.41, 16.17], [0.98, 4.03, 16.49], [-8.23, 5.59, 17.37], [-8.16, 8.19, 17.7], [0.98, 2.34, 18.3], [1.6, 4.53, 19.42], [-8.36, 5.81, 19.55], [0.95, 2.45, 20.68], [-2.75, 1.4, 7.17], [-2.75, 3.73, 7.32], [2.74, 4.98, 8.09], [-0.92, 2.61, 8.44], [-2.75, 1.5, 9.36], [-2.75, 3.97, 9.62], [-0.92, 0.81, 10.46], [-0.91, 3.32, 10.74], [-2.74, 2.22, 11.56], [-2.74, 4.62, 11.99], [-0.91, 0.95, 12.76], [-0.91, 3.22, 13.04], [-2.74, 1.57, 13.95], [-2.74, 3.84, 14.23], [2.76, 4.97, 14.98], [-0.92, 2.56, 15.36], [-2.76, 1.48, 16.23], [-2.8, 4.01, 16.53], [-0.89, 0.85, 17.32], [-0.9, 3.32, 17.4], [-2.66, 2.32, 18.47], [-2.83, 4.69, 19.02], [-0.77, 1.56, 19.41], [-0.66, 3.83, 19.52], [-10.12, 5.62, 33.15], [-7.68, 6.31, 33.0], [2.03, 3.75, 32.53], [-0.32, 3.17, 31.39], [-6.48, 5.4, 31.04], [-8.9, 6.1, 30.73], [2.03, 3.76, 29.49], [-0.42, 4.5, 29.14], [-6.58, 6.73, 28.79], [-8.94, 6.14, 27.58], [0.75, 3.57, 27.23], [3.18, 4.29, 26.88], [-6.6, 6.76, 25.68], [1.93, 2.67, 25.33], [0.61, 4.88, 24.97], [3.17, 4.31, 23.75], [-7.84, 6.6, 23.36], [0.58, 2.4, 23.18], [0.59, 4.75, 21.86], [-6.6, 5.71, 21.22], [-7.75, 7.96, 21.02], [-0.36, 5.62, 33.15], [-1.59, 1.51, 33.0], [-2.85, 3.75, 32.53], [-5.2, 3.17, 31.39], [-0.38, 0.6, 31.04], [-2.8, 1.3, 30.73], [-2.85, 3.76, 29.49], [-5.29, 4.5, 29.14], [-0.48, 1.93, 28.79], [-2.84, 1.34, 27.58], [-4.13, 3.57, 27.23], [-1.7, 4.29, 26.88], [-0.53, 1.95, 25.68], [-2.97, 2.65, 25.3], [-4.25, 4.9, 24.99], [-1.77, 4.28, 23.7], [-1.84, 1.69, 23.37], [-4.28, 2.4, 23.09], [-4.25, 4.93, 22.01], [-0.67, 0.77, 21.45], [-2.24, 2.93, 21.11], [-5.24, 5.62, 33.15], [-2.81, 6.31, 33.0], [-7.73, 3.75, 32.53], [-6.42, 7.96, 31.39], [-1.6, 5.4, 31.04], [-4.02, 6.1, 30.73], [-7.73, 3.76, 29.49], [-10.17, 4.5, 29.14], [-1.7, 6.73, 28.79], [-4.06, 6.14, 27.58], [-5.35, 8.37, 27.23], [-6.58, 4.29, 26.88], [-1.74, 6.74, 25.67], [-4.16, 7.48, 25.31], [-9.1, 4.91, 24.98], [-6.6, 4.37, 23.7], [-3.0, 6.56, 23.36], [-5.46, 7.33, 23.1], [-9.14, 5.03, 21.92], [-1.84, 5.57, 21.3], [-6.73, 3.1, 21.15]], "relaxed_positions_A": [[-6.4, 6.2, 7.17], [-6.41, 8.53, 7.32], [-4.58, 4.98, 8.09], [-4.58, 7.41, 8.44], [-6.41, 6.3, 9.36], [-6.4, 8.77, 9.62], [-4.58, 5.61, 10.46], [-4.57, 8.12, 10.74], [-6.4, 7.02, 11.56], [-10.06, 4.62, 11.99], [-4.57, 5.75, 12.76], [-4.57, 8.02, 13.04], [-6.4, 6.37, 13.95], [-6.4, 8.64, 14.23], [-4.58, 5.0, 15.02], [-4.56, 7.4, 15.46], [-6.4, 6.25, 16.25], [-6.34, 8.73, 16.58], [-4.55, 5.7, 17.4], [-4.61, 8.17, 17.97], [-6.49, 6.98, 18.6], [-10.33, 4.63, 19.31], [-4.63, 5.87, 19.6], [-5.44, 7.72, 20.55], [-2.75, 6.2, 7.17], [-6.41, 3.73, 7.32], [-0.92, 4.98, 8.09], [-4.58, 2.61, 8.44], [-2.75, 6.3, 9.36], [-6.4, 3.97, 9.62], [-0.92, 5.61, 10.46], [-4.57, 3.32, 10.74], [-2.74, 7.02, 11.56], [-6.4, 4.62, 11.99], [-0.91, 5.75, 12.76], [-4.57, 3.22, 13.04], [-2.74, 6.37, 13.95], [-6.4, 3.84, 14.23], [-0.91, 5.0, 15.03], [-4.58, 2.6, 15.51], [-2.72, 6.28, 16.27], [-6.43, 3.96, 16.59], [-0.91, 5.58, 17.49], [-4.59, 3.44, 17.81], [-2.73, 7.02, 18.62], [-6.42, 4.61, 19.0], [-0.51, 6.0, 19.63], [-4.57, 3.26, 20.16], [0.91, 1.4, 7.17], [0.91, 3.73, 7.32], [-8.24, 4.98, 8.09], [-8.24, 7.41, 8.44], [0.91, 1.5, 9.36], [0.91, 3.97, 9.62], [-8.24, 5.61, 10.46], [-8.23, 8.12, 10.74], [0.92, 2.22, 11.56], [0.91, 4.62, 11.99], [-8.23, 5.75, 12.76], [-8.23, 8.02, 13.04], [0.91, 1.57, 13.95], [0.91, 3.84, 14.23], [-8.23, 4.99, 15.02], [-8.2, 7.39, 15.46], [0.95, 1.4, 16.2], [0.99, 4.0, 16.49], [-8.21, 5.6, 17.41], [-8.17, 8.2, 17.76], [0.99, 2.31, 18.35], [1.58, 4.54, 19.49], [-8.35, 5.74, 19.61], [0.84, 2.45, 20.75], [-2.75, 1.4, 7.17], [-2.75, 3.73, 7.32], [2.74, 4.98, 8.09], [-0.92, 2.61, 8.44], [-2.75, 1.5, 9.36], [-2.75, 3.97, 9.62], [-0.92, 0.81, 10.46], [-0.91, 3.32, 10.74], [-2.74, 2.22, 11.56], [-2.74, 4.62, 11.99], [-0.91, 0.95, 12.76], [-0.91, 3.22, 13.04], [-2.74, 1.57, 13.95], [-2.74, 3.84, 14.23], [2.76, 4.98, 14.99], [-0.91, 2.56, 15.37], [-2.75, 1.45, 16.25], [-2.79, 4.01, 16.53], [-0.87, 0.83, 17.36], [-0.89, 3.31, 17.41], [-2.67, 2.33, 18.48], [-2.82, 4.7, 19.06], [-0.81, 1.56, 19.45], [-0.67, 3.85, 19.52], [-10.13, 5.6, 33.23], [-7.7, 6.28, 33.08], [2.02, 3.72, 32.61], [-0.33, 3.14, 31.47], [-6.5, 5.37, 31.12], [-8.91, 6.07, 30.81], [2.02, 3.73, 29.57], [-0.43, 4.47, 29.22], [-6.6, 6.7, 28.87], [-8.96, 6.11, 27.65], [0.74, 3.54, 27.31], [3.16, 4.26, 26.96], [-6.64, 6.73, 25.74], [1.89, 2.65, 25.4], [0.55, 4.88, 25.02], [3.09, 4.3, 23.82], [-7.93, 6.58, 23.43], [0.51, 2.4, 23.22], [0.51, 4.76, 21.89], [-6.7, 5.68, 21.31], [-7.88, 7.92, 21.12], [-0.38, 5.6, 33.23], [-1.6, 1.48, 33.08], [-2.86, 3.72, 32.61], [-5.21, 3.14, 31.47], [-0.4, 0.57, 31.12], [-2.82, 1.27, 30.81], [-2.86, 3.73, 29.57], [-5.31, 4.47, 29.22], [-0.5, 1.9, 28.87], [-2.86, 1.31, 27.65], [-4.14, 3.54, 27.31], [-1.72, 4.26, 26.96], [-0.58, 1.93, 25.75], [-3.02, 2.65, 25.36], [-4.31, 4.88, 25.04], [-1.82, 4.31, 23.73], [-1.9, 1.7, 23.43], [-4.34, 2.41, 23.09], [-4.3, 4.95, 22.01], [-0.74, 0.76, 21.52], [-2.2, 2.98, 21.17], [-5.26, 5.6, 33.23], [-2.82, 6.28, 33.08], [-7.74, 3.72, 32.61], [-6.43, 7.94, 31.47], [-1.62, 5.37, 31.12], [-4.03, 6.07, 30.81], [-7.74, 3.73, 29.57], [-10.19, 4.47, 29.22], [-1.72, 6.7, 28.87], [-4.08, 6.11, 27.65], [-5.36, 8.34, 27.31], [-6.6, 4.26, 26.96], [-1.79, 6.73, 25.73], [-4.21, 7.46, 25.37], [-9.16, 4.89, 25.04], [-6.67, 4.36, 23.73], [-3.06, 6.57, 23.42], [-5.54, 7.3, 23.16], [-9.25, 4.99, 21.97], [-1.91, 5.67, 21.32], [-6.84, 3.13, 21.1]], "largest_force_eV_per_A": 0.048}, "notes_on_the_results": {"warnings": ["The joined cell has rearranged, moving an atom of Co in Co₂Si by 2.2 Å, and another search could end elsewhere.", "Co₂Si relaxed to a volume 6% under that of the measured structure from which it started."]}, "run_times": ["structure search with the learned potential PET-MAD and D3 (159 atoms): 446 s on 16 vCPUs (AMD EPYC).", "r²SCAN+rVV10 relaxation of a slab in our DFT code, 7 runs (63 to 159 atoms): 125 to 1,255 s each on 16 vCPUs (AMD EPYC).", "r²SCAN+rVV10 single point of a slab in our DFT code, 3 runs (159 atoms): 285 to 416 s each on 60 vCPUs (Intel Xeon).", "r²SCAN+rVV10 single point of a slab in our DFT code, 4 runs (63 to 96 atoms): 94 to 255 s each on 16 vCPUs (AMD EPYC)."]}